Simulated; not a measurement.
{"formula": "RbK2TlI4", "space_group": "P2/m", "property": "lattice thermal conductivity", "of": {"temperature_K": 300}, "method": {"name": "the phonons' Boltzmann equation with three-phonon, four-phonon and isotope scattering, and wave-like tunnelling between branches, on forces from r²SCAN+rVV10", "program": "The DFT code, phono3py 4.13 and FourPhonon 1.3, with our own scripts for the force constants", "known_error": "In our tests near 300 K, some in PBEsol, crystals that were too anharmonic for this method or had imaginary modes came out at 0.3 to 4 times the measured value."}, "notes": ["Rb and K are ordered here on sites with like surroundings, over which a real sample may mix them at random. The conductivity is the ordered model's. Scattering by disorder is left out, so the disordered alloy's may be several times lower, above all where it mixes unlike masses.", "An element's sites are numbered in the order in which the structure lists them.", "Wavevectors q are in the reciprocal axes of the conventional cell.", "The vibrations are calculated without spin–orbit coupling, which can shift them with such heavy atoms.", "The remaining notes are on the crystal's structure and ground state.", "Without spin–orbit coupling, the gap in r²SCAN+rVV10 of a halide of Tl or Pb is typically about 10% too narrow.", "With spin–orbit coupling a gap in r²SCAN+rVV10 is usually too narrow, so it needn't be nearer the real one than the gap without."], "caution": "Some of these results are doubtful; see the notes after them.", "structure": {"cell": {"a": 8.643, "b": 4.989, "c": 8.683, "beta": 109.35}, "sites": [["Rb", "1a", 0, 0, 0], ["K", "1f", 0, 0.5, 0.5], ["K", "1g", 0.5, 0, 0.5], ["Tl", "1e", 0.5, 0.5, 0], ["I", "2m", 0.2539, 0, 0.7457], ["I", "2n", 0.2584, 0.5, 0.2582]], "relaxed_in": "r²SCAN+rVV10", "starting_structure": "a calculated one from the Alexandria database"}, "values": {"conductivity_W_per_m_K": null}, "ground_state": {"method": "r²SCAN+rVV10", "program": "dft", "energy_above_hull_meV_per_atom": 9, "magnetic_order": "none"}, "notes_on_the_results": {"notes": ["The conductivity isn't settled, since in displacements as large as thermal motion's at 300 K the cubic forces are 37.3% of the harmonic ones, and we trust force constants of the lattice at rest only up to 30%. Its phonons' widths are on average 6.0% of their frequencies. The fitted force constants give no imaginary phonon.", "The solution itself came to 1.04 W/(m K), as a mean over directions. That and the figures below may be far off, and count as no values. In our tests, crystals that were too anharmonic mostly came out at 0.4 to 0.9 times their measured conductivities, but CuI at 4 times. The force constants were fitted to the forces in 178 randomly displaced supercells, with Born charges found by perturbation theory with r²SCAN.", "By direction, the solution came to 1.01 W/(m K) along a, 1.07 along b and 1.05 along c.", "The heat capacity is 0.93 MJ/(m³ K). In displacements as large as classical thermal motion's, the cubic forces are 37% of the harmonic ones. The strongest bonds set that figure, which says little of a loosely held atom. Over all the modes, most of which carry little heat, the phonons' widths are on average 6.0% of their frequencies, and would be 2.7% without four-phonon scattering. Four-phonon collisions make 25% of the scattering of those that carry the heat.", "Half of the heat is carried by phonons below 24 cm⁻¹, and nine tenths below 48, in a spectrum that reaches 138 and whose widest gap runs from 72 to 79. Half is carried by free paths of over 12 nm, in modes that hold 4.5% of the heat capacity. Half is carried by phonons that are faster than 1.3 km/s, and half by those that live longer than 8.6 ps. These medians follow whichever modes still carry the heat, so more scattering can raise them.", "By frequency, in steps of 10 cm⁻¹ from zero, the shares of the heat are 12, 23, 34, 18, 4 and 5%, with 4% above 60. By branch, counted from the lowest at each wavevector, the first 6 carry 27, 23, 14, 11, 9 and 5%, and the other 18 together 12%.", "These are the 8 modes with the largest shares of the heat on this mesh of 1,377 wavevectors, each with its number of equivalent wavevectors, its frequency, speed and lifetime, and their joint share: branch 3 at q = (1/9, 0, 0), ×2, 10 cm⁻¹, 2.1 km/s, 64 ps, 1.0%; branch 3 at q = (0, 0, 1/9), ×2, 10 cm⁻¹, 2.1 km/s, 59 ps, 0.9%; branch 1 at q = (0, 1/17, 1/9), ×4, 5 cm⁻¹, 0.84 km/s, 210 ps, 0.9%; branch 1 at q = (1/9, 1/17, 0), ×4, 5 cm⁻¹, 0.83 km/s, 180 ps, 0.7%; branch 1 at q = (0, 1/17, 0), ×2, 3 cm⁻¹, 0.78 km/s, 380 ps, 0.7%; branch 2 at q = (1/9, 1/17, 0), ×4, 9 cm⁻¹, 2.6 km/s, 18 ps, 0.7%; branch 2 at q = (0, 1/17, 1/9), ×4, 9 cm⁻¹, 2.6 km/s, 17 ps, 0.7%; branch 1 at q = (1/9, 0, −1/9), ×2, 4 cm⁻¹, 0.81 km/s, 260 ps, 0.6%. The modes nearest Γ also stand for the longer waves that the mesh misses, so their shares, and those of the lowest frequencies, depend on the mesh. The four-phonon rates are sampled at random, so the lifetime and share of a mode that is scattered mostly that way can be far off.", "It would be 40% higher without four-phonon scattering, the same with one isotope of each element, and 1% lower by relaxation times, which treat every collision as resisting the flow. Tunnelling between modes gives 12% of it, or 0.12 W/(m K), which is left out of the shares of the heat above. Our own correction for the longest sound waves, which phono3py's mesh samples poorly, gives 4% of the conductivity. In grains of 100 nm, whose walls scatter every phonon, it is 0.90 W/(m K), or 87% as much. That includes 0.12 W/(m K) of tunnelling, which was calculated again with the walls' scattering added to the modes' widths. Of the heat in those grains, tunnelling aside, half is carried below 26 cm⁻¹ and nine tenths below 53, and the lowest three branches carry 60%. With tunnelling, the conductivity within such a grain is 0.87 W/(m K) along a, 0.92 along b and 0.90 along c. Tunnelling isn't calculated again for the mean values without four-phonon scattering and with one isotope of each element, but is held at 0.12 W/(m K).", "By the fitted force constants, the lowest optical mode at Γ is 22 cm⁻¹, with 59% of its kinetic energy on I (38% on I2 and 22% on I1), 19% on Tl and 14% on Rb; and the lowest mode of the waves that double the cell, at q = (1/2, 0, 1/2), is 16 cm⁻¹, moving the atoms mostly along b, with 50% of its kinetic energy on I (50% on I1) and 43% on Tl. Under 40 cm⁻¹ the fit can be off by tens of cm⁻¹, and can hide a weak instability. A mode can be low because its atoms are heavy, so these shares needn't show which atom is held most loosely.", "At 300 K its phonons are strongly damped. Heat then also shifts their frequencies, which is left out, and can change the value by a third or more.", "A separate calculation of its harmonic spectrum, by frozen waves, found no imaginary mode at its own wavevectors."]}, "run_times": {"this_property": ["Drawing of randomly displaced supercells: 1 s on 4 vCPUs (Intel Xeon).", "r²SCAN+rVV10 single point, 82 runs: from 18 s (24 atoms, 4 k-points) to 56 s (40 atoms, 2 k-points) on 4 vCPUs (Intel Xeon), summing to 41 min.", "r²SCAN+rVV10 single point, 100 runs: from 6 s (32 atoms, 4 k-points) to 32 s (40 atoms, 4 k-points) on 16 vCPUs, summing to 22 min.", "r²SCAN DFPT permittivity and Born charges with their ground state (8 atoms, 32 k-points, further k-points of its own for the field's response): 26 s on 16 vCPUs (Intel Xeon).", "phono3py and FourPhonon, phonon Boltzmann transport with three-phonon scattering and randomly sampled four-phonon processes, after a fit of force constants to given forces (8 atoms, 1,377 three-phonon q-points): 4.9 min on 16 vCPUs (Intel Xeon).", "Together these used 10 vCPU-hours."]}}